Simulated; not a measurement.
{"material": "amorphous Al₅₃Ge₃₆Sr₁₁ oxide", "nominal_atomic_percent": {"Al": 20.19, "Ge": 13.71, "O": 61.9, "Sr": 4.19}, "how_its_cells_were_made": "The learned potential PET-MAD-S 1.6 cooled 6 melts of about 99 atoms (starting temperature 3300 to 3700 K) at 72 to 81 K/ps, with its pressure corrected to DFT's, to 45% of their starting temperature, and then to 300 K in a few ps. VASP, in r²SCAN+rVV10 without spin, then relaxed each glass's atoms and volume at 0 K. Springs kept the hot anions from pairing. So fast a quench leaves more disorder than a real glass has, and the composition may really crystallise or unmix.", "cell": "Number 6 of 6. One cell's values scatter about the glass's.", "atoms_in_the_cell": {"Al": 20, "Ge": 14, "O": 62, "Sr": 4}, "structure": {"method": "A learned potential's quench, last relaxed in r²SCAN+rVV10 by our DFT code.", "cubic_cell_side_angstrom": 10.634, "positions_angstrom": {"Al": [[9.16, 9.01, 10.17], [4.53, 1.53, 5.39], [1.23, 9.73, 8.55], [8.33, 2.1, 6.89], [1.57, 2.36, 8.92], [5.88, 6.14, 4.46], [3.21, 4.22, 4.5], [9.11, 8.85, 3.22], [7.35, 4.83, 2.26], [9.48, 0.82, 1.87], [0.31, 4.74, 8.88], [4.79, 8.88, 9.88], [7.84, 4.29, 8.93], [10.14, 3.79, 0.65], [0.72, 7.21, 9.53], [3.19, 6.96, 4.45], [6.22, 6.26, 10.4], [0.29, 3.28, 6.01], [1.06, 10.51, 3.02], [4.92, 4.21, 7.03]], "Ge": [[1.31, 2.94, 3.08], [8.25, 4.79, 5.62], [4.0, 0.69, 8.11], [3.34, 8.67, 1.81], [3.29, 6.64, 8.88], [9.76, 6.61, 1.51], [9.8, 10.57, 5.92], [2.12, 9.99, 5.74], [5.51, 3.2, 10.1], [5.29, 7.01, 6.99], [6.43, 8.12, 1.99], [8.06, 1.49, 10.28], [8.23, 7.21, 7.82], [7.2, 2.18, 3.77]], "O": [[4.63, 7.48, 5.44], [2.17, 8.39, 5.04], [8.58, 8.72, 8.56], [1.55, 3.02, 4.82], [4.21, 3.27, 5.7], [8.18, 2.19, 8.73], [10.24, 6.41, 8.34], [6.78, 4.38, 10.54], [7.28, 6.08, 8.86], [6.47, 6.25, 1.57], [6.39, 7.62, 3.71], [0.25, 8.91, 9.85], [0.57, 6.45, 0.57], [2.94, 7.25, 2.68], [8.51, 1.16, 3.31], [9.14, 2.29, 0.84], [7.42, 5.23, 4.05], [7.52, 2.89, 5.36], [4.59, 10.57, 9.55], [4.48, 5.94, 10.08], [10.03, 1.79, 6.26], [9.16, 9.21, 4.93], [3.06, 3.21, 2.93], [4.56, 7.93, 8.39], [8.15, 0.35, 6.53], [6.06, 5.4, 6.2], [7.65, 9.31, 2.39], [8.36, 3.98, 7.24], [5.21, 0.84, 6.85], [9.93, 4.47, 5.18], [2.52, 10.15, 2.2], [2.0, 7.92, 8.46], [4.42, 5.41, 3.87], [2.19, 5.6, 4.97], [0.86, 3.57, 7.65], [3.27, 2.26, 8.34], [6.73, 7.98, 7.03], [0.4, 9.66, 6.91], [2.77, 10.18, 7.43], [6.7, 3.22, 2.47], [1.09, 0.73, 9.12], [1.89, 5.65, 9.33], [3.28, 0.42, 4.91], [6.16, 8.12, 0.05], [8.75, 7.65, 0.56], [0.96, 3.44, 10.2], [0.74, 0.06, 4.74], [9.41, 4.39, 9.74], [9.83, 7.25, 3.13], [4.07, 3.11, 0.33], [5.84, 3.55, 8.37], [3.31, 8.36, 0.09], [0.59, 1.48, 2.42], [3.99, 5.7, 7.46], [6.36, 1.68, 0.02], [8.97, 5.01, 1.59], [5.72, 1.24, 4.1], [8.72, 10.61, 0.22], [0.57, 4.13, 2.1], [8.58, 6.48, 6.24], [4.98, 9.26, 2.09], [10.24, 9.88, 2.31]], "Sr": [[6.56, 9.6, 5.21], [0.22, 6.92, 5.59], [2.76, 5.08, 1.09], [4.47, 1.24, 1.84]]}}, "density": {"method": "The volume that VASP's r²SCAN+rVV10 gave after the learned potential's quench.", "known_error": "It was 4% from the measured density (root mean square) in 45 oxide glasses and dense films.", "g_per_cm3": 4.0}, "thermal_conductivity": {"method": "Calculated by the harmonic theory of Allen and Feldman, in r²SCAN+rVV10 without spin, by our plane-wave PAW DFT code. That relaxed the cell's atoms again at its volume, to 0.003 eV/Å, and found its force constants by perturbation theory, at 500 eV and Γ. They were interpolated to 4×4×4 wavevectors, with the long-ranged forces of the Born charges. A mode's diffusivity sums its couplings to the others by the heat flux, and we gave that sum's delta function a Gaussian's standard deviation of 1.3 meV, which is four spacings of the lower half of the modes. The modes have Bose–Einstein statistics, and the structure is frozen at every temperature. Anharmonicity, the long free paths of sound waves, any electrons' heat and a film's interfaces are left out.", "known_error": "It usually reads low, and it failed its check on films. For about 55 bulk oxide glasses at room temperature, it gave a median 0.8 of the measured value, and 0.65 to 1.1 for eight in ten. About a quarter of those were measured as diffusivities, which we multiplied by our own heat capacities. For 19 oxide and nitride films the median was 0.8 too, but that range was 0.5 to 1.6, and it predicted the changes between one laboratory's films no better than assuming none. In–Zn and In–Ga–Zn oxides read 0.45 to 0.75, and no oxide of Hf or Zr could be checked. Other temperatures are nearly unchecked, and the cold values can be much lower still, as Si₃N₄'s was at 100 K.", "at_300_k_w_per_m_k": 0.926, "along_x_y_and_z_at_300_k_w_per_m_k": [0.902, 0.942, 0.934], "by_temperature_w_per_m_k": {"100 K": 0.436, "150 K": 0.622, "200 K": 0.757, "250 K": 0.854, "300 K": 0.926, "400 K": 1.02, "500 K": 1.07, "600 K": 1.1}}, "dielectric_response": {"method": "Perturbation theory in r²SCAN+rVV10 by our DFT code, on a shifted 2×2×2 mesh, with the ions' part from the harmonic modes at Γ. One soft mode can dominate that part in a cell.", "known_error": "These weren't themselves checked against measurements. In 356 oxide cells both constants were a median 2% above those of a method in VASP, whose static constant erred by about 25% against measured oxides. That one was 1.6 to 1.8 times too high for five of nine films with much La or Zr, and only 0.4 to 0.6 of the four highest measured constants, those of Nb₂O₅, SrTa₂O₆, LaLuO₃ and a bismuth borate.", "electronic_dielectric_constant": 3.0, "static_dielectric_constant": 9.25, "mean_born_charges_e": {"Al": 2.81, "Ge": 3.35, "O": -1.83, "Sr": 2.54}}, "run_times": ["r²SCAN+rVV10 relaxation, perturbation theory with a field and Allen–Feldman sums in our DFT code (100 atoms): 421 s on 16 vCPUs (AMD EPYC)."]}